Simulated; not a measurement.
{"formula": "LaSF", "space_group": "P6_3/mmc", "property": "spin–orbit splittings at the band edges", "method": {"name": "r²SCAN with spin–orbit coupling", "program": "dft", "known_error": "In our tests on 11 semiconductors with no atom heavier than tellurium, r²SCAN's split-off energies were typically 5% under the measured ones (in Carrier and Wei, arXiv:cond-mat/0403409), while its gaps are usually too narrow, and its spin splittings have had only one test against measurement (Sakano et al., arXiv:1205.3005)."}, "notes": ["The bands, and so the gap, were made self-consistent with spin–orbit coupling, with no atom moved.", "The crystal has an inversion, which with time reversal keeps every level twofold, so no band's spins are split.", "The remaining notes are on the crystal's structure and ground state.", "The gap in r²SCAN is typically 20 to 30% too narrow, by our tests."], "caution": "The crystal's structure or ground state is in some doubt; see the notes after the results.", "structure": {"cell": {"a": 4.308, "c": 17.547}, "sites": [["La", "2a", 0, 0, 0], ["La", "2c", "1/3", "2/3", 0.25], ["S", "4f", "1/3", "2/3", 0.0841], ["F", "2b", 0, 0, 0.25], ["F", "2d", "1/3", "2/3", 0.75]], "relaxed_in": "r²SCAN", "starting_structure": "a calculated one from the Alexandria database"}, "values": {"r²SCAN_gap_without_the_coupling_eV": 3.39, "r²SCAN_gap_with_the_coupling_eV": 3.34, "valence_top_at": "Γ", "conduction_bottom_at": "M", "valence_spin_splitting_meV": 0, "valence_spin_splitting_coefficient_α_eV_Å": 0, "conduction_spin_splitting_meV": 0, "conduction_spin_splitting_coefficient_α_eV_Å": 0}, "measured": ["Measured on LaSF (P4/nmm): band gap 2.8 eV (optical absorption edge).", "Measured on LaSF (P4/nmm): optical gap 2.8 eV (at an unstated temperature)."], "ground_state": {"method": "r²SCAN", "program": "dft", "energy_above_hull_meV_per_atom": 107, "magnetic_order": "none"}, "notes_on_the_results": {"notes": ["Without the coupling, neither edge is a threefold level that lies clear of the other bands, so no split-off energy is given.", "The remaining notes are on the crystal's structure and ground state.", "The crystal lies 107 meV per atom above another structure of this formula, a measured one (COD 1521890) in space group P4/nmm."]}, "run_times": {"this_property": ["r²SCAN+SOC single point with band energies (12 atoms, 54 k-points, with a search for the band edges over many further k-points): 16 s on 16 vCPUs (Intel Xeon)."]}}